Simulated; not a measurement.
{"formula": "NiRh4Zn2Sn", "space_group": "P4/mmm", "property": "optical response and colour of a metal", "method": {"name": "r²SCAN", "program": "dft", "known_error": "In our tests on 21 metals, its reflectance near 633 nm missed the measured one by 4 percentage points in the median, but by 19 to 28 in copper, TiN and AuAl₂, and in an earlier test by 38 in VN."}, "notes": ["The spectrum is that of independent particles, without local fields or spin–orbit coupling. The free electrons' damping isn't calculated, but taken as 0.1 eV. The transitions between bands are smeared by 0.1 eV, and their lifetimes, which would smooth peaks and dips, are left out.", "A reflectance is a flat surface's at normal incidence, and the colour is that of its mirror reflection in daylight. They and ε are means over polarisations. The film is free-standing and has that mean ε, and the sunlight is AM1.5G. The sphere is far smaller than the wavelength, and a value for a range is a mean over photon energy.", "These are the figures of the magnetic order that is given, and can change much with that order. The plasma energy and colour can be far off if the moments are false.", "The lowest plasmon is taken as the first energy at which ε₁ rises through zero with an ε₂ under 2, or under 5 if that zero is sharp. The strongest peak of energy loss can lie far higher. Over 8 eV ε₁ often grazes zero, so the plasmon can be many eV wide, and another zero could have counted. Its energy hasn't been tested against measurement.", "The remaining notes are on the crystal's structure and ground state.", "r²SCAN can give a metal moments that are too large, or that the real one lacks, and can choose the wrong order."], "structure": {"cell": {"a": 4.287, "c": 6.048}, "sites": [["Ni", "1a", 0, 0, 0], ["Rh", "4i", 0, 0.5, 0.2403], ["Zn", "1b", 0, 0, 0.5], ["Zn", "1c", 0.5, 0.5, 0], ["Sn", "1d", 0.5, 0.5, 0.5]], "relaxed_in": "r²SCAN", "starting_structure": "a calculated one from the Open Quantum Materials Database"}, "values": {"unscreened_plasma_energy_of_free_electrons_eV": 3.97, "least_unscreened_plasma_energy_over_polarisations_eV": 3.82, "polarisation_of_plasmon_and_onset": "none, as they are those of the mean ε", "lowest_plasmon_eV": 18.45, "interband_onset_eV": null, "reflectance_percent": {"450 nm": 56, "550 nm": 58, "633 nm": 59, "650 nm": 59}, "permittivity_at_633_nm": {"ε1": -1.6, "ε2": 25}, "interband_ε2": {"0.5 eV": 34, "0.75 eV": 40, "1 eV": 40, "1.25 eV": 34, "1.5 eV": 29, "2 eV": 24, "3 eV": 13, "5 eV": 5.3}, "plasmonic_quality_−ε1/ε2_at_633_nm": 0.06, "colour_CIELAB": {"L*": 81, "a*": -1, "b*": 2, "C*": 2}, "sunlight_absorbed_by_an_opaque_piece_percent": 41, "daylight_through_a_10_nm_film_percent": 19, "width_of_hyperbolic_range_eV": 0.0, "absorption_of_a_small_sphere_in_water_um2_per_um3": {"400 to 700 nm": 15, "700 to 1350 nm": 4.3}, "mean_interband_ε2_from_800_to_2500_nm": 36}, "ground_state": {"method": "r²SCAN", "program": "dft", "energy_above_hull_meV_per_atom": 42, "magnetic_order": "ferromagnetic"}, "notes_on_the_results": {"notes": ["The free electrons' plasma energy is 3.97 eV (4.0 across c and 3.8 along c). The mean ε₁ first rises through zero at 0.61 eV, but with an ε₂ of 40 that is too damped to count as a plasmon. The lowest zero that is sharp, or has little loss, is the plasmon at 18.45 eV.", "Up to 8 eV, the mean ε₂ of the transitions between bands has a local peak of 44 at 0.9 eV. It is already over 1 at 0.3 eV, the lowest energy that is looked at, so no onset is given. A clear window, in which it stays under 1 just above the plasmon, is looked for only where the plasmon lies under 5 eV.", "At 633 nm, by axis, ε is −2.5 + 25i across c and 0.25 + 26i along c.", "Between 0.5 and 5 eV, a small sphere of it in water absorbs with its most prominent peak at 4.36 eV, where its cross-section for each volume is 67 μm² per μm³ and ε is −1.2 + 5.7i. The sphere's plasmon needs ε₁ near −3.5 and a small ε₂.", "From 1.15 eV to 1.65 eV, ε₁ is negative for one polarisation and positive for another, and that is the widest of several such stretches. But to count as hyperbolic it has to be larger in size than ε₂ in both, and no such range is 0.05 eV wide. Within that stretch it comes nearest at 1.28 eV, where ε is 3.7 + 34i across c and −1.5 + 34i along c."]}, "run_times": {"this_property": ["r²SCAN single point with independent-particle optics (8 atoms, 784 k-points, 196-point k-mesh for the optics, 125 bands, k·p interpolation between the k-points, spin-polarised): 2.5 min on 4 vCPUs (AMD EPYC)."]}}